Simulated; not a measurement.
{"formula": "Ag3NSeO3", "space_group": "R3c", "property": "core-level binding energy in X-ray photoemission", "of": {"line": "O 1s"}, "method": {"name": "HSE06 without the valence electrons' spin–orbit coupling, with a core electron taken out of one atom in a supercell of 32 atoms, and the valence electrons relaxed (ΔSCF)", "program": "dft", "known_error": "In our tests without moments, this calculation in HSE06 missed 25 measured lines of B to Ti by 0.45 eV on average, mostly on the low side."}, "notes": ["The hole leaves the supercell charged. The DFT code adds 0.52 eV for its periodic images, with the electrons' permittivity of 5.1 to 5.2 that it gives in r²SCAN.", "Counted from the valence band's top, an energy tells as much of that top as of the atom's charge, and a spectrum that is counted from the Fermi level would lie higher.", "The energies are the calculation's own, with no measured line to set their scale. In the supercell, the DFT code's search for a lower state of the electrons was off. Satellites, vibrations and surfaces are left out.", "The remaining notes are on the crystal's structure and ground state.", "r²SCAN puts Cu's and Ag's filled d levels too high, so such a compound's gap is typically 0.8 to 1.5 eV too narrow, and can close."], "structure": {"cell": {"a": 8.462, "c": 11.555}, "sites": [["Ag", "18b", 0.0609, 0.2614, 0], ["N", "6a", 0, 0, 0.068], ["Se", "6a", 0, 0, 0.2174], ["O", "18b", 0.0733, 0.2086, 0.2726]], "relaxed_in": "r²SCAN", "starting_structure": "a measured one from the Crystallography Open Database"}, "values": {"binding_energy_from_the_valence_band_top_eV": 528.95, "counted_from": "the valence band's top"}, "ground_state": {"method": "r²SCAN", "program": "dft", "energy_above_hull_meV_per_atom": 327, "magnetic_order": "none"}, "notes_on_the_results": {"notes": ["The same calculation in plain r²SCAN gives 530.21 eV. Part of that difference is the core's own, and alike in all of the element's crystals."]}, "run_times": {"this_property": ["HSE06 single point (16 atoms, 32 k-points): 19 s on 16 vCPUs (AMD EPYC).", "r²SCAN DFPT permittivity and Born charges with their ground state (16 atoms, 175 k-points, 175-point k-mesh for the density and further k-points of its own for the field's response): 2.6 min on 16 vCPUs (Intel Xeon).", "pydefect, image-charge correction: 1 s on 4 vCPUs (Intel Xeon).", "HSE06 ΔSCF core-level binding energy from a ground state and a spin-polarised core-hole run (32 atoms, 16 k-points): 20 min on 16 vCPUs (AMD EPYC).", "r²SCAN single point (16 atoms, 32 k-points): 6 s on 4 vCPUs (AMD EPYC).", "r²SCAN ΔSCF core-level binding energy from a ground state and a spin-polarised core-hole run (32 atoms, 16 k-points): 48 s on 16 vCPUs (AMD EPYC).", "Together these used 6.4 vCPU-hours."]}}